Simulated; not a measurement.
{"formula": "CeY2S5", "space_group": "Cmcm", "property": "spin–orbit splittings at the band edges", "method": {"name": "r²SCAN with spin–orbit coupling", "program": "dft", "known_error": "In our tests on 11 semiconductors with no atom heavier than tellurium, r²SCAN's split-off energies were typically 5% under the measured ones (in Carrier and Wei, arXiv:cond-mat/0403409), while its gaps are usually too narrow, and its spin splittings have had only one test against measurement (Sakano et al., arXiv:1205.3005)."}, "notes": ["The bands, and so the gap, were made self-consistent with spin–orbit coupling, with no atom moved.", "The crystal has an inversion, which with time reversal keeps every level twofold, so no band's spins are split.", "Coordinates of k are in the reciprocal axes of the conventional cell.", "The remaining notes are on the crystal's structure and ground state.", "r²SCAN leaves the 4f electron of trivalent Ce at the Fermi level, which can make an insulator a metal. A partly filled 4f shell has several states in r²SCAN, and a calculation can end in one that is up to 0.1 eV per atom above the lowest."], "caution": "Some of these results are doubtful; see the notes after them.", "values": {"r²SCAN_gap_without_the_coupling_eV": 0.99, "r²SCAN_gap_with_the_coupling_eV": 0.89, "valence_top_at": "near k = (0.19, 0.02, 0)", "conduction_bottom_at": "Γ", "valence_spin_splitting_meV": 0, "valence_spin_splitting_coefficient_α_eV_Å": 0, "conduction_spin_splitting_meV": 0, "conduction_spin_splitting_coefficient_α_eV_Å": 0}, "structure": {"cell": {"a": 5.306, "b": 13.1, "c": 13.167}, "sites": [["Ce", "4c", 0, 0.2002, 0.25], ["Y", "8f", 0, 0.1445, 0.5568], ["S", "4c", 0, 0.7604, 0.25], ["S", "8f", 0, 0.0474, 0.1213], ["S", "8f", 0, 0.3144, 0.0715]], "relaxed_in": "r²SCAN+rVV10", "starting_structure": "a calculated one from the Alexandria database"}, "ground_state": {"method": "r²SCAN+rVV10", "program": "dft", "energy_above_hull_meV_per_atom": 114, "magnetic_order": "none"}, "notes_on_the_results": {"notes": ["Without the coupling, the conduction edge at Γ has three levels within 71 meV. With it, the second pair of levels there lies 17 meV higher than the first, and the third 195 meV higher. The closest fit to one threefold level has a split-off energy of 178 meV, with the reverse of the coupling's sign in p orbitals. That doesn't count as a value, since they may be unrelated f levels of Ce.", "Without the coupling, the valence edge isn't a threefold level that lies clear of the other bands, so it gets no split-off energy.", "The remaining notes are on the crystal's structure and ground state.", "At its size, the gap in r²SCAN+rVV10 is typically 20 to 40% too narrow, by our tests, and can be under half the real one.", "Its Ce comes out tetravalent, with no moment, which is doubtful in a compound without N, O, F or Cl: in our tests Ce was trivalent in all 30 such compounds that had a gap and a measured structure, though most of their formulas ask for that. So the real crystal, if it exists, may have moments on Ce, and then a narrower gap or none, whatever the method's usual error."]}, "run_times": {"this_property": ["r²SCAN single point, 2 runs (16 atoms): 22 s (24 k-points) and 22 s (80 k-points) on 4 vCPUs (Intel Xeon).", "r²SCAN single point with band energies (16 atoms, 48 k-points, bands at 72 k-points): 18 s on 16 vCPUs (Intel Xeon).", "r²SCAN single point with band energies (16 atoms, 48 k-points, bands at 18 k-points): 28 s on 4 vCPUs (Intel Xeon).", "r²SCAN+SOC single point with band energies (16 atoms, 30 k-points, with a search for the band edges over many further k-points): 34 s on 16 vCPUs (Intel Xeon).", "Together these used 19 vCPU-minutes."]}}